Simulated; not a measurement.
{"formula": "Y6CoNi", "space_group": "Pmc2_1", "property": "magnetic moments under pressure", "method": {"name": "r²SCAN, from cells of slightly less and more volume with the shape and atoms relaxed, at 0 K", "program": "dft", "known_error": "In our tests of r²SCAN on three strongly magnetic metals, the net moment's fall with pressure was within 12% of the measured one in two of them, but three times too small in YFe₂, and in 29 crystals whose d ln m/d ln V was 1 or more, another meta-GGA found no magnetic order in half, and typically differed by a factor of two in the rest."}, "notes": ["The remaining notes are on the crystal's structure and ground state.", "r²SCAN puts the magnetic metals Cr, Fe and Co too low in energy beside many of their compounds, so one that has been made can seem unstable, most of all where that element is among its competing phases.", "r²SCAN can give a metal moments that are too large, or that the real one lacks, and can choose the wrong order."], "caution": "Some of these results are doubtful; see the notes after them.", "values": {"log_moment_slope_with_log_volume": 3.27, "hydrostatic_bulk_modulus_GPa": 51.7}, "structure": {"cell": {"a": 9.695, "b": 6.326, "c": 6.875}, "sites": [["Y", "2a", 0, 0.1078, 0], ["Y", "2b", 0.5, 0.3934, 0.0826], ["Y", "4c", 0.1785, 0.4314, 0.3735], ["Y", "4c", 0.3154, 0.0721, 0.716], ["Co", "2a", 0, 0.2935, 0.6583], ["Ni", "2b", 0.5, 0.191, 0.4308]], "relaxed_in": "r²SCAN", "starting_structure": "a calculated one from the Materials Project"}, "ground_state": {"method": "r²SCAN", "program": "dft", "energy_above_hull_meV_per_atom": 17, "magnetic_order": "ferromagnetic"}, "notes_on_the_results": {"notes": ["With 2% less and more volume (steps of 0.02 in ln V), and the shape and atoms relaxed, in the same magnetic order, the pressure changes by +1.08 and −0.99 GPa, which is a bulk modulus of 51.7 GPa. Each 1% of volume changes a by 0.35%, b by 0.34% and c by 0.31%.", "The integral of the spin density's size, which is 0.31 μB per atom, changes by −6.03% when squeezed and by +7.03% when stretched, so d ln m/d ln V is 3.27. The net moment changes by +0.011 and −0.022 μB per formula unit.", "Its elastic constants didn't settle whether the structure is mechanically stable, and these results are for it with its symmetry kept."]}, "run_times": {"this_property": ["r²SCAN relaxation in a fixed cell, 9 runs (16 atoms, 240 k-points, spin-polarised): from 8.5 min (4 steps) to 32 min (6 steps) on 16 vCPUs (Intel Xeon), summing to 2.1 h."]}}